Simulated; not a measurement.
{"formula": "YMn4B", "space_group": "P6/mmm", "property": "optical response and colour of a metal", "method": {"name": "r²SCAN", "program": "dft", "known_error": "In our tests on 21 metals, its reflectance near 633 nm missed the measured one by 4 percentage points in the median, but by 19 to 28 in copper, TiN and AuAl₂, and in an earlier test by 38 in VN."}, "notes": ["The spectrum is that of independent particles, without local fields or spin–orbit coupling. The free electrons' damping isn't calculated, but taken as 0.1 eV. The transitions between bands are smeared by 0.1 eV, and their lifetimes, which would smooth peaks and dips, are left out.", "A reflectance is a flat surface's at normal incidence, and the colour is that of its mirror reflection in daylight. They and ε are means over polarisations. The film is free-standing and has that mean ε, and the sunlight is AM1.5G. The sphere is far smaller than the wavelength, and a value for a range is a mean over photon energy. The dip is the lowest clear local minimum from 390 to 750 nm, and its place is only rough.", "These are the figures of the magnetic order that is given, and can change much with that order. The plasma energy and colour can be far off if the moments are false.", "The lowest plasmon is taken as the first energy at which ε₁ rises through zero with an ε₂ under 2, or under 5 if that zero is sharp. The strongest peak of energy loss can lie far higher. Over 8 eV ε₁ often grazes zero, so the plasmon can be many eV wide, and another zero could have counted. Its energy hasn't been tested against measurement.", "The remaining notes are on the crystal's structure and ground state.", "r²SCAN can give a metal moments that are too large, or that the real one lacks, and can choose the wrong order.", "r²SCAN's large moments on Mn made several metals' volumes over 5% too large in our tests."], "structure": {"cell": {"a": 5.316, "c": 7.171}, "sites": [["Y", "1a", 0, 0, 0], ["Y", "1b", 0, 0, 0.5], ["Mn", "2c", "1/3", "2/3", 0], ["Mn", "6i", 0.5, 0, 0.2929], ["B", "2d", "1/3", "2/3", 0.5]], "relaxed_in": "r²SCAN", "starting_structure": "a calculated one from the Alexandria database"}, "values": {"unscreened_plasma_energy_of_free_electrons_eV": 2.48, "least_unscreened_plasma_energy_over_polarisations_eV": 1.32, "polarisation_of_plasmon_and_onset": "across c", "lowest_plasmon_eV": 14.45, "interband_onset_eV": null, "reflectance_percent": {"450 nm": 49, "550 nm": 49, "633 nm": 52, "650 nm": 52}, "permittivity_at_633_nm": {"ε1": 1.2, "ε2": 19}, "dip_in_reflectance": {"wavelength_nm": 410, "reflectance_percent": 43}, "interband_ε2": {"0.5 eV": 54, "0.75 eV": 40, "1 eV": 38, "1.25 eV": 25, "1.5 eV": 20, "2 eV": 19, "3 eV": 12, "5 eV": 6.9}, "colour_CIELAB": {"L*": 76, "a*": 1, "b*": 2, "C*": 2}, "sunlight_absorbed_by_an_opaque_piece_percent": 46, "daylight_through_a_10_nm_film_percent": 26, "width_of_hyperbolic_range_eV": 0.0, "absorption_of_a_small_sphere_in_water_um2_per_um3": {"400 to 700 nm": 16, "700 to 1350 nm": 5.6}, "mean_interband_ε2_from_800_to_2500_nm": 34}, "ground_state": {"method": "r²SCAN", "program": "dft", "energy_above_hull_meV_per_atom": 79, "magnetic_order": "ferrimagnetic"}, "notes_on_the_results": {"notes": ["The free electrons' plasma energy is 2.48 eV (2.9 across c and 1.3 along c). The plasmon is given for light polarised across c, where the crystal conducts best. That polarisation's ε₁ first rises through zero at 0.81 eV, but with an ε₂ of 35 that is too damped to count as a plasmon. The lowest zero that is sharp, or has little loss, is the plasmon at 14.45 eV.", "For light polarised across c, the ε₂ of the transitions between bands is already over 1 at 0.3 eV, the lowest energy that is looked at, so no onset is given. A clear window, in which it stays under 1 just above the plasmon, is looked for only where the plasmon lies under 5 eV.", "At 633 nm, by axis, ε is 2.0 + 19i across c and −0.49 + 18i along c.", "The absorption of a small sphere of it in water has no strong, clear peak between 0.5 and 5 eV, but rises to 72 μm² per μm³ by 5 eV. The sphere's plasmon needs ε₁ near −3.5 and a small ε₂.", "From 0.3 eV, the lowest energy that is looked at, to 0.81 eV, ε₁ is negative for one polarisation and positive for another, and that is the widest of several such stretches. But to count as hyperbolic it has to be larger in size than ε₂ in both, and no such range is 0.05 eV wide. Within that stretch it comes nearest at 0.30 eV, where ε is −62 + 105i across c and 48 + 77i along c."]}, "run_times": {"this_property": ["r²SCAN single point with independent-particle optics (12 atoms, 700 k-points, 185 bands, k·p interpolation between the k-points, spin-polarised): 56 s on 16 vCPUs (AMD EPYC)."]}}